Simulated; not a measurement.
{"material": "amorphous SiO₂/largely crystalline HfO₂ with an oxide layer of 75% Ga and 25% Ti", "family": "dipole layers between amorphous silica and largely crystalline hafnia", "design": {"dopant": "Ga", "codopant": "Ti", "share": 25}, "added_cations_1e14_per_cm2": {"Ga": 5.44, "Ti": 1.81}, "method": "Learned potentials made this structure. NEP89 quenched the two films, and PET-MAD relaxed them, and then, with every mass set to 25 u, melted the middle of the stack at 5000 K, held it at 3200 K for 4.5 ps, cooled it to 1400 K in 9 ps and then to 100 K, and relaxed it. r²SCAN at 500 eV (PAW, Γ point, dipole correction) then relaxed it for up to 12 steps, towards 0.12 eV/Å. Atoms tagged 0 stayed where the potentials put them, and those tagged 2 moved as one body. The undoped stacks' and crystalline oxides' values were calculated beforehand in the DFT code, with the same PAW files. A threshold shift is the vacuum step of a blank, which is the same stack with a layer of HfO₂, less this stack's.", "check_against_measurements": "This method missed its check: for six elements, differences between mean shifts were 0.32 V off, where 0.25 was allowed and predicting no change gives 0.44. That supports a large change's direction, and not its size. The other quantities are unchecked. No measured shift was compared for Ga. Measured with Ti alone, in other stacks: about +0.25 V for 1 nm of its oxide (Maeng et al., Applied Physics Letters 96, 082905, 2010).", "limits": "There is no silicon channel, gate metal or fixed charge, and the layer was put at the interface by hand. The potentials have no explicit long-range electrostatics. PET-MAD's energies favour large dipoles more than r²SCAN's do, so it probably exaggerates differences between layers. The slab's free faces can set its gap. The melt's height is fixed by an assumed volume for each oxide, which the added thickness mostly repeats.", "note": "This is one small glass. Its step scatters from glass to glass by 0.6 to 1.2 V, depending on the layer, so only the mean of many is a prediction. A state's shares are as the DFT code divides it among the atoms, and another division would give other shares.", "zero_of_the_shifts": "The blank only adds HfO₂ to HfO₂, which should shift nothing, yet its vacuum step lies 0.26 ± 0.05 V from that of the stack with no layer, for an unknown cause. So the zero of these shifts is unsure by about that much, and those from the blank were mostly more negative than the measured ones.", "threshold_shift_of_all_cells_V": {"mean": 0.077, "standard_error": 0.066, "cells": 128, "mean_from_the_stack_with_no_layer": 0.342}, "r2SCAN": {"vacuum_step_hafnia_less_silica_eV": -2.108, "slab_gap_eV": 3.241, "highest_filled_state_shares": {"O": 0.95, "Si": 0.02, "Hf": 0.0, "Ga": 0.02, "Ti": 0.0}, "lowest_empty_state_shares": {"O": 0.2, "Si": 0.0, "Hf": 0.05, "Ga": 0.01, "Ti": 0.74}, "threshold_shift_V": -0.278, "largest_force_left_eV_per_angstrom": 0.089, "dopants": {"Ga": {"effective_coordination_number": 4.38, "oxygen_bond_angstrom": 1.901, "share_of_its_oxygens_on_Si": 0.25, "share_of_its_oxygens_on_Hf": 0.6}, "Ti": {"effective_coordination_number": 4.35, "oxygen_bond_angstrom": 1.857, "share_of_its_oxygens_on_Si": 0.12, "share_of_its_oxygens_on_Hf": 0.5}}, "Si_O_Si_bridges": 43, "oxygens_on_one_Si": 10, "O_O_bonds": 0}, "structure_from_the_learned_potentials": {"cell_angstrom": [10.5, 10.5, 29.0], "elements": "O Si Si Si O O O Si O O O Si Si O Si O Si Si Si O Si O O Si O O O Si Si O O O O O Si O O Si O O Si O O O O Si O O Si O O O O Si O Si O O O Si Si O O Si O O O O O O O O Hf O O Hf O O O O Hf O O Hf Hf O Hf O O O Hf O Hf O O O O O Hf O Hf O O O Hf O O Hf O O Hf Hf O O Hf O O O O Hf Hf O O O O Hf O Hf O O Hf O O O Hf O O O Hf O Hf O O Hf Ga Ga Ga Ga O Ti O Ga Ga O O O O O O O O O O Ti O", "tags": "111000111110010001101110010110011100010110000011001010110000011100100001212122111212211222111112212121112212111121222211221111222212112222221121111111111111111111111", "positions_angstrom": [[1.627, 3.366, 11.327], [3.157, 2.915, 11.132], [6.434, 7.319, 9.267], [1.159, 3.825, 6.115], [6.919, 7.622, 6.131], [6.469, 1.469, 6.352], [9.996, 3.972, 10.0], [9.492, 2.581, 10.795], [9.989, 9.817, 12.38], [7.538, 3.446, 18.05], [4.132, 9.764, 11.477], [8.874, 3.632, 6.441], [10.361, 4.846, 8.616], [5.903, 2.13, 16.482], [3.841, 4.795, 5.919], [1.033, 4.197, 7.702], [7.846, 0.888, 7.03], [7.229, 0.902, 10.129], [4.148, 0.217, 10.134], [4.77, 3.497, 5.52], [7.056, 6.858, 11.973], [10.11, 1.183, 10.226], [1.217, 7.82, 12.419], [8.081, 8.376, 7.015], [1.217, 0.791, 8.352], [7.166, 5.55, 12.901], [1.856, 8.238, 7.533], [2.548, 6.947, 12.714], [0.52, 10.499, 9.567], [8.982, 2.022, 6.734], [10.392, 9.069, 8.984], [3.899, 2.993, 12.566], [5.412, 8.325, 9.963], [5.778, 7.752, 12.451], [2.26, 1.358, 7.249], [3.602, 4.779, 7.518], [3.718, 9.927, 8.742], [8.42, 9.468, 12.408], [2.317, 4.683, 5.327], [7.883, 2.322, 10.631], [1.618, 0.049, 14.939], [7.567, 8.204, 8.574], [1.594, 2.268, 6.1], [10.159, 4.002, 5.489], [4.715, 6.122, 5.597], [6.066, 3.047, 6.403], [3.492, 7.151, 11.408], [5.621, 0.897, 10.007], [0.318, 7.854, 8.008], [0.245, 6.421, 8.782], [1.465, 9.914, 10.752], [8.157, 9.908, 6.474], [1.897, 10.172, 13.385], [4.162, 3.597, 8.46], [9.781, 2.812, 12.439], [4.667, 8.257, 11.386], [7.372, 3.883, 5.879], [3.384, 2.216, 8.062], [7.768, 0.681, 8.615], [3.17, 9.232, 7.366], [5.41, 7.195, 6.607], [3.952, 3.854, 10.026], [6.99, 6.352, 10.428], [1.038, 9.427, 12.236], [5.585, 6.609, 8.122], [2.811, 0.039, 6.473], [3.156, 1.413, 10.54], [9.612, 7.793, 6.887], [8.996, 4.578, 7.763], [4.389, 8.449, 6.675], [5.712, 3.369, 7.975], [2.257, 5.359, 12.95], [4.259, 0.087, 23.245], [8.666, 4.033, 14.908], [5.731, 0.088, 21.86], [3.04, 10.49, 19.519], [2.966, 8.845, 23.617], [8.251, 7.087, 21.665], [4.881, 3.187, 18.659], [9.71, 1.714, 19.433], [2.821, 7.404, 15.928], [8.254, 3.588, 21.667], [1.842, 7.442, 17.86], [4.259, 3.588, 23.247], [6.843, 5.341, 22.151], [1.766, 8.862, 20.03], [0.628, 9.055, 17.893], [5.726, 7.089, 21.858], [0.16, 1.838, 23.668], [0.159, 8.839, 23.67], [3.867, 2.252, 16.546], [9.567, 5.623, 19.288], [9.344, 3.637, 18.945], [4.223, 8.624, 19.293], [2.418, 3.328, 17.568], [3.005, 0.089, 21.659], [5.407, 8.837, 23.673], [9.562, 8.826, 19.309], [9.511, 3.588, 23.248], [6.365, 5.09, 16.398], [1.592, 5.342, 22.146], [6.961, 1.557, 20.045], [1.882, 5.732, 15.832], [2.842, 0.983, 15.483], [1.596, 1.84, 22.144], [0.475, 7.091, 21.855], [6.981, 5.488, 20.033], [6.846, 1.838, 22.153], [2.363, 1.88, 20.012], [1.028, 3.44, 14.474], [5.864, 9.105, 18.201], [8.381, 7.108, 19.601], [5.731, 3.589, 21.86], [4.672, 7.438, 16.707], [1.595, 8.84, 22.143], [0.48, 0.09, 21.854], [0.157, 5.34, 23.67], [5.404, 5.339, 23.673], [7.373, 0.198, 17.9], [3.016, 3.718, 19.485], [9.509, 7.089, 23.247], [8.257, 0.082, 21.667], [1.844, 5.294, 20.014], [7.893, 9.89, 13.862], [4.189, 5.597, 19.05], [8.516, 0.188, 19.628], [3.003, 3.59, 21.663], [9.514, 0.086, 23.246], [8.217, 5.341, 23.621], [8.22, 1.84, 23.622], [8.169, 10.233, 15.785], [2.963, 5.344, 23.617], [6.999, 8.914, 19.927], [0.16, 0.766, 15.005], [6.844, 8.839, 22.15], [2.999, 7.098, 21.661], [0.478, 3.591, 21.855], [2.967, 1.841, 23.616], [4.256, 7.09, 23.246], [5.407, 1.838, 23.673], [2.875, 7.085, 19.544], [10.245, 3.731, 17.272], [8.217, 8.838, 23.623], [5.98, 4.98, 18.425], [3.056, 3.919, 13.832], [9.839, 2.358, 14.44], [7.374, 3.279, 16.083], [1.213, 4.152, 16.308], [4.705, 0.44, 18.283], [6.542, 7.013, 16.167], [10.053, 5.623, 13.032], [6.196, 1.751, 18.378], [0.638, 4.253, 12.568], [6.585, 8.976, 16.254], [1.732, 0.126, 18.088], [7.663, 10.231, 11.181], [3.904, 3.749, 15.363], [1.655, 9.134, 15.838], [8.354, 1.739, 15.512], [8.045, 6.95, 15.193], [8.322, 7.85, 12.18], [6.951, 7.075, 18.027], [9.582, 9.304, 16.702], [8.604, 5.614, 14.008], [3.31, 7.485, 14.024]]}, "structure_after_r2SCAN": {"cell_angstrom": [10.5, 10.5, 29.0], "elements": "O Si Si Si O O O Si O O O Si Si O Si O Si Si Si O Si O O Si O O O Si Si O O O O O Si O O Si O O Si O O O O Si O O Si O O O O Si O Si O O O Si Si O O Si O O O O O O O O Hf O O Hf O O O O Hf O O Hf Hf O Hf O O O Hf O Hf O O O O O Hf O Hf O O O Hf O O Hf O O Hf Hf O O Hf O O O O Hf Hf O O O O Hf O Hf O O Hf O O O Hf O O O Hf O Hf O O Hf Ga Ga Ga Ga O Ti O Ga Ga O O O O O O O O O O Ti O", "tags": "111000111110010001101110010110011100010110000011001010110000011100100001212122111212211222111112212121112212111121222211221111222212112222221121111111111111111111111", "positions_angstrom": [[1.671, 3.398, 11.273], [3.199, 2.928, 11.114], [6.437, 7.321, 9.26], [1.159, 3.825, 6.115], [6.919, 7.622, 6.131], [6.469, 1.469, 6.352], [10.009, 3.98, 10.004], [9.508, 2.588, 10.791], [10.036, 9.842, 12.354], [7.706, 3.688, 17.965], [4.15, 9.785, 11.468], [8.874, 3.632, 6.441], [10.361, 4.846, 8.616], [6.062, 2.382, 16.39], [3.841, 4.795, 5.919], [1.033, 4.197, 7.702], [7.846, 0.888, 7.03], [7.237, 0.913, 10.122], [4.157, 0.23, 10.12], [4.77, 3.497, 5.52], [7.06, 6.898, 11.973], [10.123, 1.188, 10.231], [1.265, 7.894, 12.436], [8.081, 8.376, 7.015], [1.217, 0.791, 8.352], [7.206, 5.62, 12.942], [1.856, 8.238, 7.533], [2.592, 7.003, 12.656], [0.519, 10.5, 9.553], [8.982, 2.022, 6.734], [10.392, 9.069, 8.984], [3.926, 3.017, 12.55], [5.441, 8.355, 9.947], [5.773, 7.774, 12.434], [2.26, 1.358, 7.249], [3.602, 4.779, 7.518], [3.718, 9.927, 8.742], [8.464, 9.516, 12.382], [2.317, 4.683, 5.327], [7.9, 2.323, 10.648], [1.769, 0.216, 14.845], [7.567, 8.204, 8.574], [1.594, 2.268, 6.1], [10.159, 4.002, 5.489], [4.715, 6.122, 5.597], [6.066, 3.047, 6.403], [3.497, 7.183, 11.324], [5.631, 0.912, 10.014], [0.318, 7.854, 8.008], [0.245, 6.421, 8.782], [1.501, 9.925, 10.709], [8.157, 9.908, 6.474], [1.974, 10.295, 13.293], [4.162, 3.597, 8.46], [9.841, 2.862, 12.42], [4.678, 8.283, 11.352], [7.372, 3.883, 5.879], [3.384, 2.216, 8.062], [7.768, 0.681, 8.615], [3.17, 9.232, 7.366], [5.41, 7.195, 6.607], [3.988, 3.871, 10.023], [6.998, 6.372, 10.439], [1.092, 9.489, 12.206], [5.585, 6.609, 8.122], [2.811, 0.039, 6.473], [3.173, 1.428, 10.532], [9.612, 7.793, 6.887], [8.996, 4.578, 7.763], [4.389, 8.449, 6.675], [5.712, 3.369, 7.975], [2.286, 5.425, 12.88], [4.465, 0.352, 23.131], [8.858, 4.255, 14.877], [5.938, 0.353, 21.746], [3.195, 10.757, 19.395], [3.173, 9.11, 23.503], [8.458, 7.351, 21.552], [5.065, 3.448, 18.607], [9.891, 1.975, 19.392], [2.957, 7.553, 15.827], [8.461, 3.852, 21.553], [2.01, 7.656, 17.764], [4.466, 3.853, 23.134], [7.05, 5.605, 22.038], [1.951, 9.118, 19.917], [0.809, 9.274, 17.784], [5.933, 7.354, 21.744], [0.366, 2.102, 23.554], [0.366, 9.104, 23.556], [4.021, 2.433, 16.428], [9.751, 5.894, 19.213], [9.467, 3.896, 18.932], [4.398, 8.887, 19.174], [2.596, 3.521, 17.47], [3.212, 0.354, 21.545], [5.613, 9.101, 23.559], [9.746, 9.095, 19.217], [9.717, 3.852, 23.134], [6.544, 5.334, 16.309], [1.799, 5.607, 22.032], [7.146, 1.813, 19.939], [1.971, 5.904, 15.765], [2.998, 1.165, 15.346], [1.803, 2.105, 22.031], [0.682, 7.356, 21.741], [7.176, 5.733, 19.927], [7.053, 2.103, 22.039], [2.54, 2.138, 19.912], [1.139, 3.576, 14.43], [6.046, 9.359, 18.121], [8.566, 7.37, 19.483], [5.937, 3.854, 21.747], [4.812, 7.608, 16.567], [1.802, 9.105, 22.029], [0.686, 0.354, 21.74], [0.364, 5.604, 23.556], [5.611, 5.604, 23.56], [7.549, 0.445, 17.801], [3.202, 3.975, 19.368], [9.715, 7.353, 23.134], [8.464, 0.347, 21.553], [2.033, 5.551, 19.909], [7.968, 10.016, 13.82], [4.369, 5.855, 18.945], [8.707, 0.445, 19.52], [3.21, 3.855, 21.55], [9.72, 0.351, 23.133], [8.424, 5.605, 23.507], [8.426, 2.105, 23.508], [8.329, 10.418, 15.711], [3.17, 5.609, 23.503], [7.184, 9.176, 19.838], [0.308, 0.92, 14.949], [7.051, 9.103, 22.037], [3.206, 7.362, 21.548], [0.685, 3.855, 21.741], [3.174, 2.106, 23.502], [4.462, 7.355, 23.132], [5.614, 2.103, 23.56], [3.062, 7.335, 19.432], [10.405, 3.946, 17.288], [8.424, 9.102, 23.51], [6.157, 5.236, 18.323], [3.066, 3.976, 13.778], [9.975, 2.492, 14.37], [7.543, 3.502, 16.0], [1.329, 4.32, 16.258], [4.858, 0.711, 18.177], [6.698, 7.253, 16.059], [10.085, 5.714, 12.825], [6.363, 2.018, 18.282], [0.681, 4.347, 12.439], [6.716, 9.208, 16.178], [1.895, 0.368, 17.962], [7.694, 10.23, 11.148], [4.036, 3.926, 15.256], [1.835, 9.317, 15.754], [8.499, 1.932, 15.437], [8.2, 7.176, 15.088], [8.326, 7.89, 12.209], [7.117, 7.333, 17.931], [9.734, 9.462, 16.61], [8.721, 5.795, 13.926], [3.408, 7.561, 13.92]]}, "run_times": ["melt and quench of 2 cells with the learned potential PET-MAD, 64 runs (165 atoms): 2,139 to 5,651 s each on 4 vCPUs (AMD EPYC, Intel Xeon).", "r²SCAN relaxation, 128 runs (165 atoms): 107 to 778 s each on 16 vCPUs (AMD EPYC, Intel Xeon).", "HSE06 single point, 4 runs (165 atoms): 545 to 797 s each on 16 vCPUs (AMD EPYC)."]}